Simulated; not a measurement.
{"formula": "Y2MgCu2", "space_group": "P4/mbm", "property": "relaxed structure and formation energy", "method": {"name": "r²SCAN", "program": "dft", "known_error": "On alloys and other crystals with few anions or none in our tests, it missed measured formation enthalpies by 0.05 eV per atom and volumes by 1.5% on average."}, "notes": ["A learned potential took the relaxation's first steps, and DFT finished it. No distortion of lower symmetry was looked for, except any that an order of spins or orbitals brings, so the crystal may be unstable against one.", "The hull is built from a list of measured and predicted phases of these elements, in the same method. Most of those were relaxed by a learned potential and then loosely by DFT, which in a few left the potential's cell as it was.", "In our tests the cohesive energies of 22 transition metals missed by 0.4 eV per atom on average, and a compound carries its elements' errors in proportion.", "The states at the Fermi level are averaged over about 0.1 eV.", "The formation energy is relative to hcp Y (ferromagnetic in r²SCAN, unlike the real metal; the moments lower it by about 40 meV per atom), hcp Mg and fcc Cu.", "Our list of phases has no other structure of this formula, so none was compared."], "structure": {"cell": {"a": 7.645, "c": 3.692}, "sites": [["Y", "4g", 0.1705, 0.6705, 0], ["Mg", "2b", 0, 0, 0.5], ["Cu", "4h", 0.3789, 0.8789, 0.5]], "relaxed_in": "r²SCAN", "before_relaxation": {"source": "a measured one from the Crystallography Open Database", "space_group": "P4/mbm", "cell": {"a": 7.627, "c": 3.741}, "sites": [["Y", "4g", 0.1716, 0.6716, 0], ["Mg", "2b", 0, 0, 0.5], ["Cu", "4h", 0.3784, 0.8784, 0.5]]}}, "values": {"formation_energy_eV_per_atom": -0.232, "energy_above_hull_meV_per_atom": 0, "cohesive_energy_eV_per_atom": 3.78, "band_gap_eV": 0.0, "states_at_fermi_level_per_eV_per_atom": 1.07, "unenhanced_sommerfeld_coefficient_mJ_per_K2_per_mol_of_atoms": 2.52, "density_g_per_cm3": 5.07, "volume_Å3_per_atom": 21.58, "magnetic_order": "none", "dimensions_of_bonding": 3, "is_polar": false, "nearest_neighbours_Å": {"Cu–Cu": 2.62, "Y–Cu": 2.91, "Mg–Cu": 3.04}, "neighbours": {"Y": "6 Cu (2 at 2.91 and 4 at 2.92 Å), 4 Mg at 3.38 Å and 3 Y at 3.69 Å", "Mg": "4 Cu at 3.04 Å, 8 Y at 3.38 Å and 2 Mg at 3.69 Å", "Cu": "1 Cu at 2.62 Å, 6 Y (2 at 2.91 and 4 at 2.92 Å) and 2 Mg at 3.04 Å"}, "lowest_mixture_of_other_formulas": [{"formula": "YMgCu", "space_group": "P-62m", "share_of_atoms": 0.6, "formation_energy_eV_per_atom": -0.203, "structure_is_from": "the Materials Project"}, {"formula": "YCu", "space_group": "Pnma", "share_of_atoms": 0.4, "formation_energy_eV_per_atom": -0.242, "structure_is_from": "the Materials Project"}], "energy_above_that_mixture_meV_per_atom": -13}, "measured": ["Measured at an unlisted temperature: a = 7.627 Å and c = 3.741 Å (Zeitschrift für Naturforschung B 56, 239, 2001; COD 7222594). The relaxed volume is 0.8% smaller. In the measured cell, the relaxed fractional coordinates put every atom within 0.02 Å of its measured place.", "Measured: volume 21.76 Å³/atom (diffraction)."], "notes_on_the_results": {"notes": ["The relaxed crystal is itself among the listed phases, one from the Materials Project, and the Materials Project or the COD lists a sample in its space group.", "Weak moments appear on a coarse mesh of k-points, but not on the finest."]}, "run_times": {"relaxation_and_ground_state": ["r²SCAN single point, 13 runs: from 6 s (10 atoms, 160 k-points, light settings) to 2.0 min (20 atoms, 96 k-points, spin-polarised, light settings) on 4 vCPUs, summing to 13 min.", "r²SCAN single point, 4 runs (spin-polarised): from 15 s (20 atoms, 96 k-points, light settings) to 20 s (10 atoms, 400 k-points) on 16 vCPUs (AMD EPYC), summing to 70 s.", "r²SCAN relaxation (10 atoms, 180 k-points, spin-polarised, 5 steps): 57 s on 16 vCPUs (Intel Xeon).", "r²SCAN single point with band energies (10 atoms, 275 k-points, bands at 128 k-points): 26 s on 4 vCPUs (AMD EPYC 9R45).", "Together these used 87 vCPU-minutes."]}}